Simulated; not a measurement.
{"formula": "NiRhPtZn", "space_group": "I-4m2", "property": "magnetic ground state among collinear orders", "method": {"name": "r²SCAN", "program": "dft", "known_error": "On metals of V to Ni other than oxides and halides in our tests, it told rightly whether a magnet has a net moment or is an antiferromagnet in 82 of 96, made strong magnets' net moments 14% too large on average, and gave moments to 13 of 22 that have no magnetic order. Its competing phases and elements may have used any of our builds. Put on one zero, their energies agreed within 0.13 meV per atom in nine of ten, but about one magnetic run in fifty ended in another state."}, "notes": ["The moments are spins alone, and a site's is that within a sphere whose radius is about 0.4 of its atom's shortest bond.", "The values with spin–orbit coupling rest on a further run, with no atom moved and the spins started along c. All the others leave it out.", "Moments that are too large can reverse the polarisation's sign, as they do in iron.", "In our tests r²SCAN made most magnetic metals' net moments too large, a few by over half. A weak moment can be several times too large, and even a large one may not be real."], "caution": "Some of these results are doubtful; see the notes after them.", "values": {"magnetic_order": "ferromagnetic", "kind_of_order_is_decided_in_this_method": true, "net_moment_μB_per_formula_unit": 1.75, "magnetisation_T": 0.38, "site_moments_μB": {"Ni": 1.07, "Rh": 0.57, "Pt": 0.23}, "spin_polarisation_at_fermi_level_percent": -30, "with_spin_orbit": {"sizes_of_spin_moments_μB": {"Ni": 1.06, "Rh": 0.55, "Pt": 0.22}, "net_spin_moment_μB_per_formula_unit": 1.71}, "without_it_on_the_same_k_points": {"sizes_of_spin_moments_μB": {"Ni": 1.07, "Rh": 0.56, "Pt": 0.23}, "net_spin_moment_μB_per_formula_unit": 1.74}, "list_of_orders": [{"order": "parallel spins", "energy_meV_per_magnetic_atom": 0}, {"order": "spins opposed in none of the Ni–Ni pairs at 3.95 Å, all at 4.40 Å and none at 6.79 Å (no moment on Rh)", "energy_meV_per_magnetic_atom": 44}, {"order": "spins opposed in all of the Ni–Ni pairs at 3.95 Å, half at 4.40 Å and none at 6.79 Å (no moment on Rh)", "energy_meV_per_magnetic_atom": 54}]}, "structure": {"cell": {"a": 3.946, "c": 6.821}, "sites": [["Ni", "2a", 0, 0, 0], ["Rh", "2c", 0, 0.5, 0.25], ["Pt", "2d", 0, 0.5, 0.75], ["Zn", "2b", 0, 0, 0.5]], "relaxed_in": "r²SCAN", "starting_structure": "a calculated one from the Alexandria database"}, "ground_state": {"method": "r²SCAN", "program": "dft", "energy_above_hull_meV_per_atom": 42}, "notes_on_the_results": {"notes": ["By their coarse meshes of k-points, the list's energies can be several meV off.", "The polarisation is averaged over about 0.1 eV, and is negative since it favours the minority spin.", "This is the lowest state found from 11 collinear starts. The list's distances and energies, per Ni or Rh atom, are from rougher runs with fewer k-points, on the structure relaxed from parallel spins. With the two compared states relaxed and with the full k-points, the best other state lies 50 meV per Ni or Rh atom higher. The list leaves out further states, from +52 up."]}}